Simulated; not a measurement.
{"material": "amorphous SiO₂/largely crystalline HfO₂ with an oxide layer of 50% Dy and 50% Ra, at 3.6×10¹⁴ cations/cm²", "family": "thinner and thicker dipole layers between amorphous silica and largely crystalline hafnia", "design": {"dopant": "Ra", "codopant": "Dy", "share": 50, "cations": 4}, "added_cations_1e14_per_cm2": {"Dy": 1.81, "Ra": 1.81}, "method": "Learned potentials made this structure. NEP89 quenched the two films, and PET-MAD relaxed them, and then, with every mass set to 25 u, melted the middle of the stack at 5000 K, held it at 3200 K for 4.5 ps, cooled it to 1400 K in 9 ps and then to 100 K, and relaxed it. r²SCAN in our DFT code at 500 eV (PAW, Γ point, dipole correction) then relaxed it for up to 12 steps, towards 0.12 eV/Å. Atoms tagged 0 stayed where the potentials put them, and those tagged 2 moved as one body. The undoped stacks' and crystalline oxides' values were calculated beforehand in our DFT code, with the same PAW files. A threshold shift is the vacuum step of a blank, which is the same stack with a layer of HfO₂, less this stack's. The learned potential is poor for open 4f shells, so it melted Y in place of Dy, and only the DFT relaxation tells the two apart. There Dy is trivalent, with its 4f electrons held in the core, so their levels are left out of the gap. The blank's layer has as many cations as this one. What HSE06 adds to the blank is taken from a blank with eight. No cell was tested for whether bonds still join the silica to the hafnia.", "check_against_measurements": "At this dose the method failed its check. With La, Al and Y, mean shifts from the blank were 0.165 V off, where predicting no shift gives 0.166, though the three came out in the measured order. From the stack with no layer, which wasn't the check's zero, they were 0.05 V off. The measured values were interpolated or scaled from other doses, and the other elements and quantities are unchecked at this one. Measured with Dy alone, in other stacks: about −0.25 V from a 1 nm cap, of which an unknown share reached the interface (Van Elshocht et al., Journal of Vacuum Science and Technology B 27, 209, 2009). No measured shift was compared for Ra.", "limits": "There is no silicon channel, gate metal or fixed charge, and the layer was put at the interface by hand. The potentials have no explicit long-range electrostatics. PET-MAD's energies favour large dipoles more than r²SCAN's do, so it probably exaggerates differences between layers. The slab's free faces can set its gap. The melt's height is fixed by an assumed volume for each oxide, which the added thickness mostly repeats.", "note": "This is one small glass. Its step scatters from glass to glass by 0.6 to 1.2 V, depending on the layer, so only the mean of many is a prediction. A state's shares are as our DFT code divides it among the atoms, and another division would give other shares.", "caution": "Some of these results are doubtful; see the notes after them.", "zero_of_the_shifts": "The blank only adds HfO₂ to HfO₂, which should shift nothing, yet its vacuum step lies 0.21 ± 0.05 V from that of the stack with no layer, for an unknown cause. So the zero of these shifts is unsure by about that much, and those from the blank were mostly more negative than the measured ones.", "threshold_shift_of_all_cells_V": {"mean": -0.518, "standard_error": 0.079, "cells": 128, "mean_from_the_stack_with_no_layer": -0.305}, "r2SCAN": {"vacuum_step_hafnia_less_silica_eV": 0.609, "slab_gap_eV": 1.024, "highest_filled_state_shares": {"Si": 0.0, "O": 0.95, "Hf": 0.05, "Ra": 0.0, "Dy": 0.0}, "lowest_empty_state_shares": {"Si": 0.59, "O": 0.41, "Hf": 0.0, "Ra": 0.0, "Dy": 0.0}, "threshold_shift_V": -2.773, "largest_force_left_eV_per_angstrom": 0.116, "dopants": {"Dy": {"effective_coordination_number": 5.49, "oxygen_bond_angstrom": 2.276, "share_of_its_oxygens_on_Si": 0.4, "share_of_its_oxygens_on_Hf": 0.7}, "Ra": {"effective_coordination_number": 4.42, "oxygen_bond_angstrom": 2.738, "share_of_its_oxygens_on_Si": 0.36, "share_of_its_oxygens_on_Hf": 0.82}}, "Si_O_Si_bridges": 42, "oxygens_on_one_Si": 11, "O_O_bonds": 0}, "structure_from_the_learned_potentials": {"cell_angstrom": [10.5, 10.5, 28.0], "elements": "Si Si O O Si O Si O O O O O Si O O O Si O O O O Si O O Si O O O O O Si O O O O O O Si O O Si O O O Si O O O O O O Si O Si O O O Si O Si Si O Si Si Si Si Si O Si O Si O O O O Hf O Hf O O Hf O O Hf Hf Hf O Hf Hf O Hf O O O O O O O O Hf Hf O O O Hf Hf O Hf O O O O O Hf O O Hf Hf O O O Hf O O O O O Hf O O O Hf Hf O O O O Hf Hf Hf O O O O O Ra Dy O Ra Dy O O O", "tags": "111011001010100101001111001110011000111011100111001000000111101000000110222122221111121121111222212122212212221121122211112111211122212211212121111111111", "positions_angstrom": [[7.722, 8.592, 11.578], [7.415, 4.483, 12.964], [8.086, 9.968, 10.762], [8.092, 8.083, 7.735], [0.104, 2.577, 9.101], [8.673, 10.082, 14.602], [3.524, 4.917, 7.76], [3.116, 3.634, 6.816], [1.561, 9.347, 9.505], [4.098, 6.416, 5.269], [4.168, 3.364, 11.243], [0.769, 2.7, 5.84], [0.54, 8.569, 10.528], [2.774, 8.664, 6.239], [2.64, 6.227, 7.402], [5.04, 1.317, 12.524], [5.498, 5.743, 5.901], [0.287, 3.612, 10.269], [1.29, 6.825, 5.313], [4.812, 10.078, 5.833], [3.777, 8.609, 10.582], [4.27, 4.858, 10.6], [9.773, 7.748, 9.874], [3.479, 0.77, 10.506], [6.309, 0.128, 6.027], [5.06, 5.32, 7.407], [3.314, 8.201, 13.146], [3.675, 6.035, 11.569], [3.318, 4.693, 9.319], [6.863, 2.955, 7.47], [2.055, 2.389, 6.796], [5.849, 1.851, 9.872], [1.482, 7.491, 11.346], [10.346, 6.828, 7.654], [1.585, 2.335, 8.354], [8.13, 5.674, 8.748], [8.753, 4.703, 13.953], [8.121, 8.741, 13.914], [6.793, 8.97, 12.901], [6.619, 6.899, 5.845], [9.412, 0.454, 11.07], [9.767, 1.219, 9.64], [7.176, 7.404, 10.583], [3.594, 10.123, 8.268], [2.75, 7.057, 6.008], [7.937, 5.007, 11.469], [5.77, 5.195, 10.11], [9.451, 0.55, 19.065], [6.418, 1.572, 5.268], [9.166, 7.465, 5.413], [9.261, 1.436, 12.293], [3.431, 10.082, 6.661], [10.021, 4.987, 5.902], [7.791, 7.989, 6.128], [2.642, 0.963, 6.298], [6.151, 4.342, 5.294], [6.517, 0.387, 7.612], [3.102, 7.596, 11.683], [0.069, 9.834, 11.41], [3.087, 9.851, 9.758], [4.604, 1.799, 11.075], [9.66, 3.036, 7.823], [7.262, 5.803, 10.225], [9.029, 7.041, 8.574], [10.364, 6.546, 6.043], [6.956, 3.012, 5.837], [6.589, 1.735, 8.497], [8.534, 3.008, 5.44], [9.867, 3.431, 6.248], [6.322, 5.514, 13.644], [4.646, 1.756, 14.074], [7.341, 9.453, 5.574], [6.008, 7.321, 22.726], [8.4, 9.07, 20.719], [3.2, 0.32, 22.674], [7.843, 5.714, 15.505], [5.679, 2.071, 20.915], [9.817, 0.317, 21.204], [6.007, 0.321, 22.726], [3.151, 9.072, 20.717], [2.975, 5.501, 18.578], [7.174, 3.996, 18.733], [9.418, 5.303, 16.659], [2.708, 1.869, 18.551], [8.635, 5.525, 18.626], [7.152, 9.07, 22.304], [1.734, 0.068, 18.708], [8.403, 2.137, 18.587], [4.566, 7.321, 21.2], [4.298, 3.845, 19.164], [2.897, 9.03, 18.656], [0.257, 2.292, 14.519], [6.563, 1.659, 17.873], [5.679, 5.57, 20.914], [3.15, 2.072, 20.717], [0.758, 0.317, 22.73], [3.15, 5.574, 20.717], [4.12, 2.113, 17.139], [8.448, 3.822, 22.678], [5.597, 7.636, 17.315], [1.904, 5.568, 22.304], [6.007, 3.822, 22.728], [0.428, 9.069, 20.916], [8.02, 7.626, 15.072], [7.153, 5.57, 22.305], [1.903, 2.068, 22.304], [7.206, 6.476, 17.45], [7.152, 2.07, 22.305], [0.758, 3.819, 22.732], [3.199, 3.82, 22.673], [6.57, 9.326, 17.328], [4.5, 7.369, 19.002], [8.4, 2.072, 20.72], [4.638, 5.18, 14.946], [1.524, 1.648, 16.799], [3.2, 7.321, 22.676], [9.816, 7.318, 21.205], [4.567, 3.822, 21.2], [4.292, 0.246, 18.946], [8.972, 2.226, 16.632], [2.066, 7.247, 18.079], [5.591, 3.547, 17.654], [0.428, 5.568, 20.918], [5.736, 1.109, 15.113], [8.942, 8.079, 12.594], [2.747, 6.04, 14.845], [0.427, 2.069, 20.92], [3.031, 7.986, 15.078], [9.642, 7.14, 19.094], [3.91, 9.14, 16.805], [0.76, 7.318, 22.729], [1.904, 9.067, 22.304], [9.816, 3.818, 21.205], [1.87, 3.878, 18.208], [8.449, 7.321, 22.679], [8.449, 0.319, 22.677], [1.458, 9.279, 15.349], [5.31, 0.37, 17.031], [4.567, 0.322, 21.202], [1.465, 0.786, 15.075], [5.678, 9.071, 20.914], [9.721, 3.762, 18.958], [8.4, 5.572, 20.72], [6.371, 4.352, 15.932], [4.279, 3.34, 14.251], [9.56, 9.124, 17.425], [0.221, 3.459, 16.693], [3.223, 0.979, 14.325], [0.625, 4.34, 12.54], [8.425, 1.743, 14.305], [7.045, 2.961, 13.089], [5.012, 7.244, 15.427], [4.308, 5.255, 17.045]]}, "structure_after_r2SCAN": {"cell_angstrom": [10.5, 10.5, 28.0], "elements": "Si Si O O Si O Si O O O O O Si O O O Si O O O O Si O O Si O O O O O Si O O O O O O Si O O Si O O O Si O O O O O O Si O Si O O O Si O Si Si O Si Si Si Si Si O Si O Si O O O O Hf O Hf O O Hf O O Hf Hf Hf O Hf Hf O Hf O O O O O O O O Hf Hf O O O Hf Hf O Hf O O O O O Hf O O Hf Hf O O O Hf O O O O O Hf O O O Hf Hf O O O O Hf Hf Hf O O O O O Ra Dy O Ra Dy O O O", "tags": "111011001010100101001111001110011000111011100111001000000111101000000110222122221111121121111222212122212212221121122211112111211122212211212121111111111", "positions_angstrom": [[7.868, 8.499, 11.541], [7.295, 4.136, 12.749], [8.166, 9.846, 10.658], [8.092, 8.083, 7.735], [0.107, 2.55, 9.091], [9.218, 9.848, 14.439], [3.524, 4.917, 7.76], [3.116, 3.634, 6.816], [1.544, 9.301, 9.437], [4.098, 6.416, 5.269], [4.229, 3.33, 11.251], [0.769, 2.7, 5.84], [0.57, 8.52, 10.503], [2.774, 8.664, 6.239], [2.64, 6.227, 7.402], [4.793, 1.014, 12.425], [5.498, 5.743, 5.901], [0.264, 3.556, 10.27], [1.29, 6.825, 5.313], [4.812, 10.078, 5.833], [3.766, 8.658, 10.571], [4.294, 4.808, 10.564], [9.781, 7.735, 9.855], [3.35, 0.85, 10.378], [6.309, 0.128, 6.027], [5.06, 5.32, 7.407], [3.393, 8.07, 13.112], [3.722, 6.029, 11.454], [3.329, 4.604, 9.295], [6.863, 2.955, 7.47], [2.055, 2.389, 6.796], [5.846, 1.781, 9.866], [1.522, 7.467, 11.303], [10.346, 6.828, 7.654], [1.585, 2.335, 8.354], [8.13, 5.674, 8.748], [8.551, 4.23, 13.831], [8.476, 8.519, 13.84], [7.122, 8.973, 12.945], [6.619, 6.899, 5.845], [9.448, 0.385, 10.952], [9.803, 1.142, 9.528], [7.19, 7.314, 10.634], [3.594, 10.123, 8.268], [2.75, 7.057, 6.008], [7.915, 4.807, 11.355], [5.769, 5.154, 10.018], [9.177, 0.002, 18.826], [6.418, 1.572, 5.268], [9.166, 7.465, 5.413], [9.25, 1.382, 12.14], [3.431, 10.082, 6.661], [10.021, 4.987, 5.902], [7.791, 7.989, 6.128], [2.642, 0.963, 6.298], [6.151, 4.342, 5.294], [6.517, 0.387, 7.612], [3.137, 7.564, 11.63], [0.124, 9.81, 11.374], [3.04, 9.866, 9.739], [4.545, 1.743, 11.046], [9.66, 3.036, 7.823], [7.264, 5.728, 10.206], [9.029, 7.041, 8.574], [10.364, 6.546, 6.043], [6.956, 3.012, 5.837], [6.589, 1.735, 8.497], [8.534, 3.008, 5.44], [9.867, 3.431, 6.248], [6.183, 5.147, 13.42], [4.18, 1.246, 13.944], [7.341, 9.453, 5.574], [5.739, 6.725, 22.489], [8.132, 8.474, 20.482], [2.932, -0.276, 22.436], [7.629, 5.393, 15.303], [5.41, 1.475, 20.678], [9.548, -0.279, 20.967], [5.739, -0.275, 22.489], [2.882, 8.476, 20.48], [2.736, 4.891, 18.334], [6.894, 3.473, 18.458], [9.15, 4.76, 16.419], [2.373, 1.237, 18.322], [8.383, 4.943, 18.392], [6.883, 8.474, 22.066], [1.444, -0.59, 18.466], [8.114, 1.564, 18.356], [4.297, 6.725, 20.962], [4.108, 3.358, 18.917], [2.648, 8.417, 18.439], [-0.0, 2.013, 14.433], [6.262, 1.153, 17.639], [5.41, 4.974, 20.677], [2.881, 1.476, 20.48], [0.49, -0.279, 22.492], [2.881, 4.978, 20.48], [3.788, 1.551, 16.964], [8.18, 3.225, 22.441], [5.435, 7.189, 17.183], [1.635, 4.972, 22.067], [5.739, 3.226, 22.491], [0.16, 8.473, 20.679], [8.225, 7.324, 14.886], [6.884, 4.974, 22.067], [1.635, 1.472, 22.067], [7.061, 6.063, 17.235], [6.884, 1.473, 22.068], [0.489, 3.222, 22.495], [2.93, 3.224, 22.435], [6.377, 8.874, 17.135], [4.254, 6.758, 18.776], [8.131, 1.476, 20.483], [4.452, 4.711, 14.705], [1.161, 0.988, 16.57], [2.931, 6.725, 22.438], [9.547, 6.722, 20.967], [4.298, 3.225, 20.963], [3.996, -0.345, 18.736], [8.653, 1.727, 16.402], [1.866, 6.659, 17.748], [5.322, 3.018, 17.37], [0.159, 4.972, 20.68], [5.234, 0.514, 14.941], [9.142, 7.893, 12.434], [2.623, 5.642, 14.422], [0.159, 1.473, 20.682], [2.893, 7.546, 14.938], [9.444, 6.501, 18.889], [3.731, 8.576, 16.628], [0.491, 6.722, 22.492], [1.636, 8.471, 22.066], [9.547, 3.222, 20.968], [1.619, 3.258, 18.031], [8.18, 6.725, 22.442], [8.18, -0.277, 22.44], [1.291, 8.702, 15.164], [5.019, -0.161, 16.86], [4.299, -0.274, 20.964], [0.943, 0.208, 14.817], [5.41, 8.475, 20.676], [9.452, 3.171, 18.717], [8.131, 4.976, 20.482], [6.191, 3.952, 15.715], [3.976, 2.849, 14.16], [9.471, 8.51, 17.324], [-0.051, 2.909, 16.533], [2.702, 0.555, 14.013], [0.59, 4.063, 12.666], [8.302, 1.543, 14.1], [6.885, 2.619, 12.714], [4.943, 6.686, 15.321], [3.939, 4.59, 16.715]]}, "notes_on_the_results": {"known_limit": "Where our DFT code holds a lanthanide's 4f shell in the core, it uses pslibrary's PAW files with an added f projector. That projector was set by agreement with VASP, so a repeat in VASP isn't wholly independent. "}, "run_times": ["melt and quench of 2 cells with the learned potential PET-MAD, 64 runs (153 atoms): 2,595 to 5,361 s each on 4 vCPUs (AMD EPYC, Intel Xeon).", "r²SCAN relaxation in our DFT code, 128 runs (153 atoms): 208 to 2,687 s each on 16 vCPUs (AMD EPYC, Intel Xeon).", "HSE06 single point in our DFT code, 4 runs (153 atoms): 413 to 945 s each on 16 vCPUs (AMD EPYC, Intel Xeon)."]}